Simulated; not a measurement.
{"formula": "LiInGe2O6", "space_group": "C2/c", "property": "spin–orbit splittings at the band edges", "method": {"name": "r²SCAN with spin–orbit coupling", "program": "dft", "known_error": "In our tests on 11 semiconductors with no atom heavier than tellurium, r²SCAN's split-off energies were typically 5% under the measured ones (in Carrier and Wei, arXiv:cond-mat/0403409), while its gaps are usually too narrow, and its spin splittings have had only one test against measurement (Sakano et al., arXiv:1205.3005)."}, "notes": ["The bands, and so the gap, were made self-consistent with spin–orbit coupling, with no atom moved.", "The crystal has an inversion, which with time reversal keeps every level twofold, so no band's spins are split.", "Coordinates of k are in the reciprocal axes of the conventional cell.", "The remaining notes are on the crystal's structure and ground state.", "The gap in r²SCAN is typically 20 to 30% too narrow, by our tests."], "values": {"r²SCAN_gap_without_the_coupling_eV": 3.32, "r²SCAN_gap_with_the_coupling_eV": 3.32, "valence_top_at": "zone-boundary point k = (1, 0, 0)", "conduction_bottom_at": "Γ", "valence_spin_splitting_meV": 0, "valence_spin_splitting_coefficient_α_eV_Å": 0, "conduction_spin_splitting_meV": 0, "conduction_spin_splitting_coefficient_α_eV_Å": 0}, "structure": {"cell": {"a": 10.005, "b": 9.237, "c": 5.543, "beta": 109.08}, "sites": [["Li", "4e", 0, 0.2356, 0.25], ["In", "4e", 0, 0.8941, 0.25], ["Ge", "8f", 0.1959, 0.4123, 0.7288], ["O", "8f", 0.1172, 0.0807, 0.1523], ["O", "8f", 0.1241, 0.247, 0.6125], ["O", "8f", 0.1374, 0.4557, 0.9876]], "relaxed_in": "r²SCAN", "starting_structure": "a calculated one from the Alexandria database"}, "ground_state": {"method": "r²SCAN", "program": "dft", "energy_above_hull_meV_per_atom": 5, "magnetic_order": "none"}, "notes_on_the_results": {"notes": ["Without the coupling, neither edge is a threefold level that lies clear of the other bands, so no split-off energy is given."]}, "run_times": {"this_property": ["r²SCAN+SOC single point with band energies (20 atoms, 36 k-points, with a search for the band edges over many further k-points): 9 s on 16 vCPUs (AMD EPYC)."]}}